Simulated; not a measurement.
{"material": "β-Al₀.₇₅In₀.₂₅GaO₃/β-AlGaO₃ on β-Ga₂O₃(−201)", "family": "junctions of β-Ga₂O₃'s alloys", "design": {"substrate": "beta-Ga2O3", "face": "-201", "first": "beta-Al0.75In0.25GaO3", "second": "beta-AlGaO3"}, "junction": "β-Al₀.₇₅In₀.₂₅GaO₃/β-AlGaO₃ on β-Ga₂O₃(−201)", "structure": "β-gallia", "substrate": "β-Ga₂O₃", "face": "(−201)", "method": {"program": "dft", "version": "0.2.0 for most permittivities and relaxations of superlattices", "settings": "PAW at 520 eV. Each layer is relaxed in r²SCAN as a strained bulk crystal. Its band edges are those of a dielectric-dependent hybrid, which is PBE0 with its share of exact exchange set once to the inverse of the layer's electronic permittivity in r²SCAN. r²SCAN adds the shifts from a finer k-mesh and from spin–orbit coupling. The potentials at the atoms of an r²SCAN superlattice line up the two layers, whose middles are held while the interfaces relax, and the barriers are the mean of its two interfaces'."}, "check_against_measurements": {"summary": "The barrier for electrons was compared with 10 measured junctions of β-(Al,Ga)₂O₃ on β-Ga₂O₃ (Bhuiyan et al., 2020, 2021 and 2023; Wakabayashi et al., 2018), each a valence offset from photoemission plus measured gaps, with up to 52% Al, which was rounded to eighths. Its mean error was 0.07 eV in a value and 0.12 eV in a change between two junctions, but nine of the ten come from one laboratory and are uncertain by 0.15 to 0.2 eV, and four are on (100), which isn't offered here since its calculated value depends by up to 0.2 eV on where the alloy's cell is cut. The barrier for holes, on which the type of alignment rests, failed its check, and the face's effect, alloys with In or more Al, other substrates and the gaps are unchecked.", "properties": {"barrier for electrons": {"bar": "met", "least_change_taken_as_resolved": "0.2 eV"}}, "failed": {"barrier for holes": "an error in a change of 0.133 eV, against a bar of 0.06 and 0.125 for predicting no change"}}, "warnings": "An alloy is one small ordered cell, the interfaces are undoped, and the atoms don't vibrate. Whether a layer could be grown, or would relax its strain, separate or take another structure, is untested.", "definitions": "The barrier for electrons is the second layer's conduction edge less the first's, and that for holes is the first's valence edge less the second's. Of the four methods, the last is the result, and the only one that the check against measurements speaks of. The substrate only sets the lattice in the plane. Strain is positive under tension, against a lattice that in an alloy is interpolated linearly between calculated ones.", "barriers_from_the_first_layer_into_the_second_eV": {"r²SCAN": {"electrons": 0.244, "holes": 0.153}, "HSE06": {"electrons": 0.246, "holes": 0.167}, "dielectric-dependent hybrid": {"electrons": 0.289, "holes": 0.238}, "that hybrid with spin–orbit coupling": {"electrons": 0.289, "holes": 0.238}}, "calculated_alignment": "straddling (type I)", "layers": [{"material": "β-Al₀.₇₅In₀.₂₅GaO₃", "is_an_ordered_model_of_an_alloy": true, "strains_along_the_cell_vectors_in_the_plane_percent": [-0.35, 0.07], "principal_strains_in_the_plane_percent": [-0.35, 0.07], "strain_along_the_growth_percent": 0.08, "mean_bonds_A": {"In–O": 2.132, "Al–O": 1.95, "Ga–O in tetrahedra": 1.846}, "electronic_permittivity_r2scan": 3.5, "share_of_exact_exchange": 0.286, "orbitals_of_the_edges_r2scan": {"valence": {"O 2p": 0.982, "Ga 3d": 0.009}, "conduction": {"O 2s": 0.293, "O 2p": 0.071, "In 5s": 0.152, "Al 3s": 0.124, "Ga 4s": 0.344, "Ga 4p": 0.009}}, "gap_eV": {"r²SCAN": 3.323, "HSE06": 4.428, "dielectric-dependent hybrid": 5.526, "that hybrid with spin–orbit coupling": 5.527}, "structure_before_relaxing_A": {"symbols": ["O", "O", "O", "O", "O", "O", "O", "O", "O", "O", "O", "O", "In", "Al", "Al", "Al", "Ga", "Ga", "Ga", "Ga"], "cell": [[14.736743, 0.0, 0.0], [0.0, 3.039, 0.0], [3.422588, 0.0, 4.676211]], "positions": [[3.292158, 0.0, 1.014738], [10.66053, 1.5195, 1.014738], [13.05815, 0.0, 1.028766], [5.689778, 1.5195, 1.028766], [8.216411, 0.0, 1.239196], [15.584782, 1.5195, 1.239196], [9.942921, 0.0, 3.437015], [2.574549, 1.5195, 3.437015], [5.101181, 0.0, 3.647445], [12.469553, 1.5195, 3.647445], [14.867173, 0.0, 3.661473], [7.498801, 1.5195, 3.661473], [5.031028, 0.0, 0.028057], [12.3994, 1.5195, 0.028057], [13.128303, 0.0, 4.648154], [5.759931, 1.5195, 4.648154], [14.728133, 0.0, 1.800341], [7.359761, 1.5195, 1.800341], [3.431198, 0.0, 2.87587], [10.79957, 1.5195, 2.87587]]}, "structure_after_relaxing_A": {"symbols": ["O", "O", "O", "O", "O", "O", "O", "O", "O", "O", "O", "O", "In", "Al", "Al", "Al", "Ga", "Ga", "Ga", "Ga"], "cell": [[14.736743, 0.0, 0.0], [0.0, 3.039, 0.0], [3.466158, 0.0, 4.676155]], "positions": [[3.111278, 0.0, 1.039505], [10.739568, 1.5195, 0.947756], [13.016521, 0.0, 0.985783], [5.78249, 1.5195, 1.181574], [8.375839, 0.0, 1.210131], [15.530991, 1.5195, 1.225555], [10.169881, 0.0, 3.357777], [2.509757, 1.5195, 3.48436], [4.998786, 0.0, 3.752545], [12.622782, 1.5195, 3.706159], [14.904583, 0.0, 3.676283], [7.354487, 1.5195, 3.623778], [5.032727, 0.0, -0.010642], [12.382154, 1.5195, -0.012887], [13.26635, 0.0, 4.659876], [5.660214, 1.5195, 4.67245], [14.67696, 0.0, 1.803752], [7.489216, 1.5195, 1.767479], [3.36806, 0.0, 2.897434], [11.036377, 1.5195, 2.792878]]}}, {"material": "β-AlGaO₃", "is_an_ordered_model_of_an_alloy": true, "strains_along_the_cell_vectors_in_the_plane_percent": [1.9, 2.19], "principal_strains_in_the_plane_percent": [1.9, 2.19], "strain_along_the_growth_percent": -1.43, "mean_bonds_A": {"Al–O": 1.955, "Ga–O in tetrahedra": 1.854}, "electronic_permittivity_r2scan": 3.38, "share_of_exact_exchange": 0.296, "orbitals_of_the_edges_r2scan": {"valence": {"O 2p": 0.984, "Ga 3d": 0.009}, "conduction": {"O 2s": 0.307, "O 2p": 0.055, "Al 3s": 0.213, "Ga 4s": 0.422}}, "gap_eV": {"r²SCAN": 3.721, "HSE06": 4.841, "dielectric-dependent hybrid": 6.053, "that hybrid with spin–orbit coupling": 6.054}, "structure_before_relaxing_A": {"symbols": ["O", "O", "O", "O", "O", "O", "O", "O", "O", "O", "O", "O", "Al", "Al", "Al", "Al", "Ga", "Ga", "Ga", "Ga"], "cell": [[14.736743, 0.0, 0.0], [0.0, 3.039, 0.0], [3.330335, 0.0, 4.558076]], "positions": [[3.272139, 0.0, 0.989102], [10.640511, 1.5195, 0.989102], [13.037854, 0.0, 1.002777], [5.669483, 1.5195, 1.002777], [8.191964, 0.0, 1.20789], [15.560335, 1.5195, 1.20789], [9.875115, 0.0, 3.350186], [2.506743, 1.5195, 3.350186], [5.029224, 0.0, 3.555299], [12.397596, 1.5195, 3.555299], [14.794939, 0.0, 3.568973], [7.426567, 1.5195, 3.568973], [5.030475, 0.0, 0.027348], [12.398847, 1.5195, 0.027348], [13.036604, 0.0, 4.530727], [5.668232, 1.5195, 4.530727], [14.692616, 0.0, 1.754859], [7.324244, 1.5195, 1.754859], [3.374463, 0.0, 2.803217], [10.742835, 1.5195, 2.803217]]}, "structure_after_relaxing_A": {"symbols": ["O", "O", "O", "O", "O", "O", "O", "O", "O", "O", "O", "O", "Al", "Al", "Al", "Al", "Ga", "Ga", "Ga", "Ga"], "cell": [[14.736743, 0.0, 0.0], [0.0, 3.039, 0.0], [3.449676, 0.0, 4.547527]], "positions": [[3.325463, -0.0, 0.968839], [10.693835, 1.5195, 0.968839], [13.058429, -0.0, 0.946653], [5.690057, 1.5195, 0.946653], [8.270512, -0.0, 1.162664], [15.638884, 1.5195, 1.162664], [9.915907, -0.0, 3.384862], [2.547535, 1.5195, 3.384862], [5.12799, -0.0, 3.600874], [12.496362, 1.5195, 3.600874], [14.860956, -0.0, 3.578687], [7.492584, 1.5195, 3.578687], [5.008453, -0.0, 0.016292], [12.376825, 1.5195, 0.016292], [13.177966, -0.0, 4.531235], [5.809594, 1.5195, 4.531235], [14.737211, -0.0, 1.708095], [7.368839, 1.5195, 1.708095], [3.449208, -0.0, 2.839431], [10.81758, 1.5195, 2.839431]]}}], "superlattice": {"thicknesses_A": {"β-Al₀.₇₅In₀.₂₅GaO₃": 14.0, "β-AlGaO₃": 13.6}, "atoms_held": [1, 4, 7, 10, 13, 16, 19, 22, 25, 28, 31, 34, 37, 40, 43, 46, 49, 52, 55, 58, 61, 64, 67, 70, 73, 76, 79, 82, 85, 88, 91, 94, 97, 100, 103, 106, 109, 112, 115, 118], "structure_before_relaxing_A": {"symbols": ["O", "O", "O", "O", "O", "O", "O", "O", "O", "O", "O", "O", "O", "O", "O", "O", "O", "O", "O", "O", "O", "O", "O", "O", "O", "O", "O", "O", "O", "O", "O", "O", "O", "O", "O", "O", "In", "In", "In", "Al", "Al", "Al", "Al", "Al", "Al", "Al", "Al", "Al", "Ga", "Ga", "Ga", "Ga", "Ga", "Ga", "Ga", "Ga", "Ga", "Ga", "Ga", "Ga", "O", "O", "O", "O", "O", "O", "O", "O", "O", "O", "O", "O", "O", "O", "O", "O", "O", "O", "O", "O", "O", "O", "O", "O", "O", "O", "O", "O", "O", "O", "O", "O", "O", "O", "O", "O", "Al", "Al", "Al", "Al", "Al", "Al", "Al", "Al", "Al", "Al", "Al", "Al", "Ga", "Ga", "Ga", "Ga", "Ga", "Ga", "Ga", "Ga", "Ga", "Ga", "Ga", "Ga"], "cell": [[14.736743, 0.0, 0.0], [0.0, 3.039, 0.0], [6.010759, 0.0, 27.671046]], "positions": [[3.111277, 0.0, 1.039505], [6.577435, 0.0, 5.71566], [10.043593, 0.0, 10.391815], [10.739567, 1.5195, 0.947756], [14.205725, 1.5195, 5.623911], [2.93514, 1.5195, 10.300066], [13.01652, 0.0, 0.985783], [1.745935, 0.0, 5.661938], [5.212093, 0.0, 10.338093], [5.782489, 1.5195, 1.181574], [9.248647, 1.5195, 5.857729], [12.714805, 1.5195, 10.533884], [8.375838, 0.0, 1.210131], [11.841996, 0.0, 5.886286], [15.308154, 0.0, 10.562441], [0.794247, 1.5195, 1.225555], [4.260405, 1.5195, 5.90171], [7.726563, 1.5195, 10.577865], [10.16988, 0.0, 3.357777], [13.636038, 0.0, 8.033932], [17.102196, 0.0, 12.710087], [2.509756, 1.5195, 3.48436], [5.975914, 1.5195, 8.160515], [9.442072, 1.5195, 12.83667], [4.998785, 0.0, 3.752545], [8.464943, 0.0, 8.4287], [11.931101, 0.0, 13.104855], [12.622781, 1.5195, 3.706159], [16.088939, 1.5195, 8.382314], [4.818354, 1.5195, 13.058469], [14.904582, 0.0, 3.676283], [3.633997, 0.0, 8.352438], [7.100155, 0.0, 13.028593], [7.354486, 1.5195, 3.623778], [10.820644, 1.5195, 8.299933], [14.286802, 1.5195, 12.976088], [11.043485, 0.0, 27.660404], [8.498884, 0.0, 4.665513], [11.965042, 0.0, 9.341668], [18.392912, 1.5195, 27.658159], [1.111568, 1.5195, 4.663268], [4.577726, 1.5195, 9.339423], [13.266349, 0.0, 4.659876], [16.732507, 0.0, 9.336031], [5.461922, 0.0, 14.012186], [5.660213, 1.5195, 4.67245], [9.126371, 1.5195, 9.348605], [12.592529, 1.5195, 14.02476], [14.676959, 0.0, 1.803752], [3.406374, 0.0, 6.479907], [6.872532, 0.0, 11.156062], [7.489215, 1.5195, 1.767479], [10.955373, 1.5195, 6.443634], [14.421531, 1.5195, 11.119789], [3.368059, 0.0, 2.897434], [6.834217, 0.0, 7.573589], [10.300375, 0.0, 12.249744], [11.036376, 1.5195, 2.792878], [14.502534, 1.5195, 7.469033], [3.231949, 1.5195, 12.145188], [13.723937, 0.0, 14.997304], [17.173613, 0.0, 19.544831], [5.886546, 0.0, 24.092358], [6.355566, 1.5195, 14.997304], [9.805242, 1.5195, 19.544831], [13.254918, 1.5195, 24.092358], [8.72016, 0.0, 14.975118], [12.169836, 0.0, 19.522645], [15.619512, 0.0, 24.070172], [16.088531, 1.5195, 14.975118], [4.801464, 1.5195, 19.522645], [8.25114, 1.5195, 24.070172], [3.932243, 0.0, 15.191129], [7.381919, 0.0, 19.738656], [10.831595, 0.0, 24.286183], [11.300615, 1.5195, 15.191129], [14.750291, 1.5195, 19.738656], [18.199967, 1.5195, 24.286183], [5.577638, 0.0, 17.413327], [9.027314, 0.0, 21.960854], [12.47699, 0.0, 26.508381], [12.946009, 1.5195, 17.413327], [16.395685, 1.5195, 21.960854], [19.845361, 1.5195, 26.508381], [15.526464, 0.0, 17.629339], [18.97614, 0.0, 22.176866], [7.689073, 0.0, 26.724393], [8.158093, 1.5195, 17.629339], [11.607769, 1.5195, 22.176866], [15.057445, 1.5195, 26.724393], [10.522687, 0.0, 17.607152], [13.972363, 0.0, 22.154679], [17.422039, 0.0, 26.702206], [17.891058, 1.5195, 17.607152], [6.603991, 1.5195, 22.154679], [10.053667, 1.5195, 26.702206], [15.406927, 0.0, 14.044757], [4.11986, 0.0, 18.592284], [7.569536, 0.0, 23.139811], [8.038556, 1.5195, 14.044757], [11.488232, 1.5195, 18.592284], [14.937908, 1.5195, 23.139811], [8.839697, 0.0, 18.5597], [12.289373, 0.0, 23.107227], [15.739049, 0.0, 27.654754], [16.208068, 1.5195, 18.5597], [19.657744, 1.5195, 23.107227], [8.370677, 1.5195, 27.654754], [10.398942, 0.0, 15.73656], [13.848618, 0.0, 20.284087], [17.298294, 0.0, 24.831614], [17.767313, 1.5195, 15.73656], [6.480246, 1.5195, 20.284087], [9.929922, 1.5195, 24.831614], [13.847682, 0.0, 16.867896], [17.297358, 0.0, 21.415423], [6.010291, 0.0, 25.96295], [6.479311, 1.5195, 16.867896], [9.928987, 1.5195, 21.415423], [13.378663, 1.5195, 25.96295]]}, "structure_after_relaxing_A": {"symbols": ["O", "O", "O", "O", "O", "O", "O", "O", "O", "O", "O", "O", "O", "O", "O", "O", "O", "O", "O", "O", "O", "O", "O", "O", "O", "O", "O", "O", "O", "O", "O", "O", "O", "O", "O", "O", "In", "In", "In", "Al", "Al", "Al", "Al", "Al", "Al", "Al", "Al", "Al", "Ga", "Ga", "Ga", "Ga", "Ga", "Ga", "Ga", "Ga", "Ga", "Ga", "Ga", "Ga", "O", "O", "O", "O", "O", "O", "O", "O", "O", "O", "O", "O", "O", "O", "O", "O", "O", "O", "O", "O", "O", "O", "O", "O", "O", "O", "O", "O", "O", "O", "O", "O", "O", "O", "O", "O", "Al", "Al", "Al", "Al", "Al", "Al", "Al", "Al", "Al", "Al", "Al", "Al", "Ga", "Ga", "Ga", "Ga", "Ga", "Ga", "Ga", "Ga", "Ga", "Ga", "Ga", "Ga"], "cell": [[14.736743, 0.0, 0.0], [0.0, 3.039, 0.0], [6.010759, 0.0, 27.671046]], "positions": [[3.119373, 0.0, 1.079406], [6.577435, 0.0, 5.71566], [10.056436, 0.0, 10.396078], [10.764664, 1.5195, 0.975529], [14.205725, 1.5195, 5.623911], [2.921396, 1.5195, 10.345523], [13.040955, 0.0, 1.003911], [1.745935, 0.0, 5.661938], [5.22629, 0.0, 10.319284], [5.781375, 1.5195, 1.192194], [9.248647, 1.5195, 5.857729], [12.748618, 1.5195, 10.554927], [8.389034, 0.0, 1.240662], [11.841996, 0.0, 5.886286], [15.305273, -0.0, 10.539951], [0.802289, 1.5195, 1.244736], [4.260405, 1.5195, 5.90171], [7.736321, 1.5195, 10.585094], [10.178829, 0.0, 3.373917], [13.636038, 0.0, 8.033932], [16.867127, -0.0, 12.800031], [2.512447, 1.5195, 3.49524], [5.975914, 1.5195, 8.160515], [9.454652, 1.5195, 12.836995], [5.012752, 0.0, 3.762012], [8.464943, 0.0, 8.4287], [12.01594, 0.0, 13.053165], [12.638921, 1.5195, 3.710098], [16.088939, 1.5195, 8.382314], [4.693554, 1.5195, 13.037113], [14.912747, 0.0, 3.688426], [3.633997, 0.0, 8.352438], [7.039762, -0.0, 13.025818], [7.355114, 1.5195, 3.631375], [10.820644, 1.5195, 8.299933], [14.462081, 1.5195, 13.02782], [11.03052, -0.0, 27.67732], [8.498884, 0.0, 4.665513], [11.980792, 0.0, 9.362914], [18.4196, 1.5195, 27.690763], [1.111568, 1.5195, 4.663268], [4.58189, 1.5195, 9.367344], [13.271493, 0.0, 4.676204], [16.732507, 0.0, 9.336031], [5.371587, -0.0, 13.9783], [5.669482, 1.5195, 4.688987], [9.126371, 1.5195, 9.348605], [12.723473, 1.5195, 13.951506], [14.690657, 0.0, 1.83031], [3.406374, 0.0, 6.479907], [6.871813, -0.0, 11.146749], [7.488157, 1.5195, 1.779355], [10.955373, 1.5195, 6.443634], [14.461067, 1.5195, 11.158322], [3.381264, 0.0, 2.932775], [6.834217, 0.0, 7.573589], [10.331187, 0.0, 12.256684], [11.045456, 1.5195, 2.821343], [14.502534, 1.5195, 7.469033], [3.035143, 1.5195, 12.228056], [13.715384, -0.0, 14.954785], [17.173613, 0.0, 19.544831], [5.872808, -0.0, 24.087595], [6.334084, 1.5195, 14.974565], [9.805242, 1.5195, 19.544831], [13.2703, 1.5195, 24.04977], [8.696276, -0.0, 14.954658], [12.169836, 0.0, 19.522645], [15.605794, -0.0, 24.085972], [16.09663, 1.5195, 14.945371], [4.801464, 1.5195, 19.522645], [8.223233, 1.5195, 24.051351], [3.926782, -0.0, 15.168448], [7.381919, 0.0, 19.738656], [10.83831, 0.0, 24.314905], [11.288047, 1.5195, 15.177753], [14.750291, 1.5195, 19.738656], [18.189637, 1.5195, 24.279061], [5.573106, -0.0, 17.404934], [9.027314, 0.0, 21.960854], [12.724489, 0.0, 26.428213], [12.944687, 1.5195, 17.402756], [16.395685, 1.5195, 21.960854], [19.82458, 1.5195, 26.505028], [15.512462, -0.0, 17.617333], [18.97614, 0.0, 22.176866], [7.589561, -0.0, 26.785977], [8.146006, 1.5195, 17.625127], [11.607769, 1.5195, 22.176866], [15.189804, 1.5195, 26.751416], [10.514527, -0.0, 17.597408], [13.972363, 0.0, 22.154679], [17.480807, 0.0, 26.706636], [17.885807, 1.5195, 17.597837], [6.603991, 1.5195, 22.154679], [9.862581, 1.5195, 26.650435], [15.412783, 0.0, 14.013314], [4.11986, 0.0, 18.592284], [7.551451, -0.0, 23.12041], [8.013387, 1.5195, 14.0134], [11.488232, 1.5195, 18.592284], [14.935842, 1.5195, 23.108413], [8.83578, -0.0, 18.544649], [12.289373, 0.0, 23.107227], [15.834391, 0.0, 27.695951], [16.198059, 1.5195, 18.541166], [19.657744, 1.5195, 23.107227], [8.231198, 1.5195, 27.725991], [10.38227, -0.0, 15.712959], [13.848618, 0.0, 20.284087], [17.29659, -0.0, 24.841781], [17.767933, 1.5195, 15.720107], [6.480246, 1.5195, 20.284087], [9.892885, 1.5195, 24.790751], [13.83419, -0.0, 16.828529], [17.297358, 0.0, 21.415423], [5.970282, -0.0, 25.956136], [6.471281, 1.5195, 16.844277], [9.928987, 1.5195, 21.415423], [13.585852, 1.5195, 25.882586]]}}, "run_times": ["r²SCAN relaxation of a strained layer in the DFT code, 2 runs (20 atoms): 27 to 77 s each on 16 vCPUs (AMD EPYC).", "r²SCAN bands and permittivity of a strained layer in the DFT code, 2 runs (20 atoms): 119 to 299 s each on 16 vCPUs (AMD EPYC).", "r²SCAN, HSE06, dielectric-dependent hybrid and spin–orbit levels of a strained layer in the DFT code, 2 runs (20 atoms): 31 to 43 s each on 16 vCPUs (AMD EPYC).", "r²SCAN relaxation of the superlattice (120 atoms): 226 s on 16 vCPUs (Intel Xeon)."]}